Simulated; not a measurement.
{"formula": "MnPd2Au9", "space_group": "P4/mmm", "property": "Bader charges", "method": {"name": "r²SCAN, with Bader's analysis of the density", "program": "our DFT code", "known_error": "In our tests on over 100 crystals, our DFT code's and VASP's mean charges of an element differed by 0.01 e in the median, and by about 0.3 e at most, in perchlorates, where our DFT code's match a calculation with all the electrons."}, "notes": ["Sites are numbered by element in the order of the structure's list, and are given only where an element's atoms differ by 0.05 e or more.", "A Bader charge is not an oxidation state: in a salt it's usually smaller, and in an alloy it also counts how the atoms share the space.", "Our own script averages the atoms' charges, and gives any maximum of the density on a bond between two like atoms of a non-metal or metalloid to those atoms.", "Electrons between the atoms, as in an electride, count as an atom's unless the density has a maximum there.", "The values leave out spin–orbit coupling.", "The remaining notes are on the crystal's structure and ground state.", "r²SCAN can give a metal moments that are too large, or that the real one lacks, and can choose the wrong order."], "structure": {"cell": {"a": 4.09, "c": 12.11}, "sites": [["Mn", "1a", 0, 0, 0], ["Pd", "2g", 0, 0, 0.3337], ["Au", "1c", 0.5, 0.5, 0], ["Au", "2e", 0, 0.5, 0.5], ["Au", "2h", 0.5, 0.5, 0.3337], ["Au", "4i", 0, 0.5, 0.1659]], "relaxed_in": "r²SCAN", "starting_structure": "a calculated one from the Alexandria database"}, "values": {"mean_charges_e": {"Mn": 1.11, "Pd": 0.06, "Au": -0.14}, "charges_of_unlike_sites_e": {"Au1": -0.3, "Au2": -0.03, "Au3": -0.04, "Au4": -0.2}, "mean_basin_volumes_Å3": {"Mn": 11.0, "Pd": 15.4, "Au": 17.9}}, "ground_state": {"method": "r²SCAN", "program": "our DFT code", "energy_above_hull_meV_per_atom": 24, "magnetic_order": "ferromagnetic"}, "run_times": {"this_property": ["Our DFT code, r²SCAN single point with Bader charges (12 atoms, 576 k-points, spin-polarised): 40 s on 16 vCPUs (AMD EPYC)."]}}